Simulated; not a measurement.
{"material": "amorphous Hf₅₆Ta₄₄ oxide", "family": "amorphous high-κ oxides", "design": {"base": "Ta", "second": "Hf", "second_percent": 56, "third": null, "third_percent": 0, "fourth": null, "fourth_percent": 0, "nitrogen": 0}, "nominal_atomic_percent": {"Hf": 17.39, "O": 68.94, "Ta": 13.66}, "method": "One cell of this glass, which learned potentials quenched from the melt and DFT then relaxed. One cell's values scatter about the glass's. Springs kept the hot anions from pairing. So fast a quench leaves more disorder than a real glass has, and the composition may really crystallise or unmix. VASP then calculated the cells in r²SCAN+rVV10 at one k-point, without spin. A cell counts as relaxed if no force is over 0.15 eV/Å. A learned potential proposes how the ions follow a strain or a field, and directions in which it slides are pinned. That can leave one cell's modulus a fifth too high. The moduli are Voigt's averages, an upper bound. Neighbours are counted within 1.32 times the cation's usual distance to its three nearest anions, and their means are over the cations. The mean bond length averages each kind of bond's median. The formation energy is from the elements' crystals and molecules, whose runs had their own cutoff and k-meshes, with no correction. The electrons' responses are plain r²SCAN's. The spectrum is of independent electrons on a finer mesh, with the empty bands raised by HSE06's shift. Tauc's line is fitted where α is 30,000 to 200,000 per cm, and no gap is given where it ends well below the cells' lowest transitions. The index is at 633 nm, from ε∞ in a finite field, with that spectrum's dispersion.", "check_against_measurements": {"summary": "Against measurements on dense films and bulk glasses of oxides and oxynitrides, this method's mean error, and its root-mean-square error in a change, were: density 1% low and 5% (45 cases); Young's modulus 18% low and 21% (29 cases); index 1% high and 3% (34 cases); dielectric constant κ 3% low and 37% (76 cases); Tauc gap 13% low and 23% (31 cases, and 1 with no value). Over amorphous materials of all sorts, they were 1% high and 2% for 50 bond lengths, and 1% high and 13% for 53 coordination numbers. No formation energy or thermal conductivity was compared.", "properties": {"density": {"bar": "met", "least_change_taken_as_resolved": "12%"}, "Young's modulus": {"bar": "missed, with an error in a change of 21% (23% among films), against a bar of 11% and 64% for predicting no change", "least_change_taken_as_resolved": "26%"}, "refractive index": {"bar": "missed, with an error in a change of 4.1% among films, against a bar of 3.5% and 19% for predicting no change", "least_change_taken_as_resolved": "7%"}, "dielectric constant κ": {"bar": "missed, with an error in a change of 37% (45% among films), against a bar of 15% and 90% for predicting no change", "least_change_taken_as_resolved": "57%"}, "Tauc gap": {"bar": "missed, with an error in a change of 23%, against a bar of 9% and 39% for predicting no change", "least_change_taken_as_resolved": "26%"}, "mean bond length": {"bar": "missed, with an error in a change of 2.7% among films, against a bar of 2% and 22% for predicting no change", "least_change_taken_as_resolved": "4%"}, "mean coordination number": {"bar": "missed, with an error in a change of 13% (15% among films), against a bar of 10% and 69% for predicting no change", "least_change_taken_as_resolved": "17%"}}}, "atoms_in_the_cell": {"Hf": 18, "O": 71, "Ta": 14}, "density_g_per_cm3": 8.218, "youngs_modulus_gpa": 87.174, "mean_coordination": 5.844, "mean_bond_length_angstrom": 2.035, "formation_energy_ev_per_atom": -3.375, "static_dielectric_constant": 16.721, "refractive_index": 2.043, "tauc_gap_ev": 4.923, "bulk_modulus_gpa": 76.159, "shear_modulus_gpa": 33.292, "electronic_dielectric_constant": 4.033, "hse06_gap_between_levels_at_gamma_ev": 4.886, "failures": [], "structure_from_the_learned_potential": {"cubic_cell_side_angstrom": 11.183, "positions_angstrom": {"Hf": [[6.775, 3.67, 0.625], [7.953, 6.72, 7.632], [6.044, 8.895, 2.594], [5.635, 4.278, 3.631], [1.02, 10.854, 2.178], [3.555, 9.087, 10.83], [5.095, 5.939, 9.074], [10.448, 1.974, 11.097], [5.694, 7.094, 5.285], [2.858, 3.827, 2.11], [9.553, 10.729, 4.732], [3.961, 10.605, 4.59], [9.409, 4.306, 2.175], [6.643, 10.2, 7.042], [4.727, 6.337, 1.204], [2.548, 7.659, 3.392], [7.753, 6.885, 10.897], [10.899, 8.722, 7.542]], "O": [[7.702, 6.005, 5.652], [2.287, 4.867, 6.304], [8.811, 0.532, 3.145], [4.937, 10.667, 6.343], [0.045, 10.222, 6.346], [9.804, 3.264, 9.598], [4.703, 7.051, 7.318], [1.45, 7.741, 7.224], [6.061, 5.376, 10.839], [4.082, 8.308, 1.872], [0.753, 5.031, 9.362], [2.864, 4.774, 0.151], [2.859, 0.285, 2.835], [4.474, 7.312, 10.514], [3.859, 3.4, 3.717], [6.827, 3.051, 4.752], [8.477, 5.004, 0.294], [6.397, 0.18, 8.696], [10.854, 3.949, 0.68], [8.703, 2.519, 1.094], [0.294, 1.311, 1.448], [4.943, 10.437, 0.24], [9.976, 1.192, 5.978], [9.192, 9.8, 8.338], [6.177, 1.608, 1.456], [10.509, 4.908, 5.624], [7.379, 10.062, 1.652], [7.439, 7.917, 3.894], [9.529, 3.128, 3.808], [1.107, 6.546, 4.353], [11.178, 0.33, 9.946], [5.029, 4.281, 1.606], [8.852, 0.425, 11.05], [6.793, 7.334, 9.21], [1.117, 3.965, 3.179], [9.587, 6.051, 3.207], [2.708, 0.843, 5.401], [5.181, 8.852, 4.439], [2.029, 7.765, 11.054], [1.535, 2.467, 10.045], [4.293, 3.768, 9.135], [10.49, 6.582, 0.393], [9.184, 6.229, 9.213], [3.558, 6.971, 5.136], [6.539, 7.433, 1.21], [10.783, 9.874, 0.769], [3.774, 1.142, 9.555], [5.34, 4.969, 5.607], [6.897, 8.224, 6.717], [8.625, 8.694, 10.873], [3.027, 5.915, 2.34], [11.11, 8.721, 9.666], [5.646, 2.418, 7.203], [9.88, 8.804, 4.263], [2.425, 10.819, 0.467], [0.644, 2.761, 5.687], [6.589, 2.573, 10.121], [1.092, 8.563, 2.212], [8.498, 3.488, 6.863], [1.48, 0.81, 7.757], [5.481, 6.296, 3.332], [9.646, 7.473, 6.588], [2.504, 9.345, 4.418], [2.644, 9.905, 9.233], [7.405, 4.291, 2.487], [5.223, 10.87, 2.952], [0.329, 0.168, 4.06], [3.507, 2.204, 1.032], [6.665, 5.128, 7.954], [3.042, 5.821, 8.684], [7.846, 10.757, 5.673]], "Ta": [[4.192, 0.531, 1.447], [2.478, 4.112, 9.711], [1.944, 0.457, 9.519], [5.435, 1.754, 8.964], [6.634, 3.795, 6.439], [0.35, 8.108, 0.449], [9.819, 3.036, 5.6], [7.847, 0.653, 1.575], [0.972, 0.81, 5.878], [1.038, 4.779, 4.866], [9.656, 10.04, 10.149], [2.854, 6.592, 6.887], [9.007, 7.173, 4.563], [10.279, 4.936, 10.207]]}}, "structure_relaxed_by_dft": {"cubic_cell_side_angstrom": 11.162, "positions_angstrom": {"Hf": [[6.761, 3.666, 0.625], [7.936, 6.709, 7.613], [6.034, 8.887, 2.564], [5.626, 4.265, 3.618], [1.02, 10.822, 2.181], [3.544, 9.058, 10.831], [5.089, 5.929, 9.056], [10.44, 1.964, 11.061], [5.678, 7.089, 5.261], [2.835, 3.831, 2.092], [9.554, 10.715, 4.737], [3.966, 10.59, 4.601], [9.408, 4.294, 2.166], [6.668, 10.168, 7.063], [4.71, 6.32, 1.197], [2.544, 7.66, 3.396], [7.747, 6.863, 10.878], [10.877, 8.709, 7.531]], "O": [[7.682, 5.995, 5.633], [2.285, 4.856, 6.293], [8.821, 0.539, 3.146], [4.954, 10.615, 6.354], [0.029, 10.208, 6.333], [9.781, 3.24, 9.562], [4.698, 7.036, 7.299], [1.441, 7.74, 7.22], [6.053, 5.369, 10.819], [4.055, 8.295, 1.849], [0.757, 5.007, 9.322], [2.87, 4.784, 0.139], [2.862, 0.265, 2.826], [4.459, 7.301, 10.485], [3.825, 3.418, 3.714], [6.814, 3.025, 4.742], [8.463, 4.974, 0.282], [6.404, 0.168, 8.714], [10.845, 3.932, 0.664], [8.691, 2.517, 1.094], [0.293, 1.303, 1.445], [4.946, 10.403, 0.27], [9.963, 1.198, 5.975], [9.121, 9.752, 8.318], [6.156, 1.625, 1.483], [10.485, 4.913, 5.617], [7.382, 10.05, 1.647], [7.413, 7.917, 3.884], [9.522, 3.126, 3.795], [1.099, 6.55, 4.36], [11.141, 0.309, 9.909], [5.009, 4.271, 1.6], [8.834, 0.426, 11.036], [6.783, 7.327, 9.194], [1.088, 3.971, 3.147], [9.565, 6.041, 3.188], [2.726, 0.87, 5.39], [5.134, 8.823, 4.393], [2.008, 7.752, 11.045], [1.519, 2.445, 10.042], [4.3, 3.752, 9.125], [10.455, 6.545, 0.391], [9.164, 6.215, 9.188], [3.557, 6.951, 5.116], [6.517, 7.427, 1.191], [10.757, 9.867, 0.769], [3.773, 1.131, 9.554], [5.337, 4.969, 5.586], [6.883, 8.205, 6.686], [8.636, 8.658, 10.881], [3.013, 5.907, 2.341], [11.085, 8.713, 9.642], [5.637, 2.393, 7.187], [9.874, 8.793, 4.248], [2.407, 10.809, 0.453], [0.641, 2.771, 5.687], [6.598, 2.563, 10.11], [1.09, 8.562, 2.21], [8.482, 3.51, 6.87], [1.49, 0.793, 7.752], [5.469, 6.287, 3.307], [9.626, 7.467, 6.571], [2.487, 9.342, 4.43], [2.664, 9.869, 9.213], [7.395, 4.285, 2.481], [5.231, 10.87, 2.964], [0.343, 0.177, 4.058], [3.48, 2.206, 1.025], [6.647, 5.121, 7.939], [3.044, 5.797, 8.658], [7.84, 10.731, 5.663]], "Ta": [[4.201, 0.546, 1.457], [2.475, 4.095, 9.682], [1.946, 0.438, 9.526], [5.434, 1.747, 8.955], [6.618, 3.789, 6.428], [0.321, 8.094, 0.447], [9.791, 3.044, 5.594], [7.842, 0.67, 1.59], [0.985, 0.822, 5.869], [1.039, 4.768, 4.851], [9.618, 10.032, 10.126], [2.847, 6.586, 6.867], [8.991, 7.166, 4.553], [10.259, 4.918, 10.178]]}}, "run_times": ["melt and quench on the learned potential PET-MAD-S 1.6, 5 runs (100 to 103 atoms): 4,018 to 9,391 s each on 4 vCPUs (AMD EPYC, Intel Xeon).", "r²SCAN+rVV10 relaxation in VASP, 6 runs (100 to 103 atoms): 457 to 1,169 s each on 16 vCPUs (AMD EPYC, Intel Xeon).", "r²SCAN response to a field in VASP, 4 runs (100 to 103 atoms): 1,291 to 4,240 s each on 16 vCPUs (AMD EPYC, Intel Xeon).", "r²SCAN+rVV10 force constants in VASP, 4 runs (100 to 103 atoms): 570 to 1,103 s each on 16 vCPUs (AMD EPYC, Intel Xeon).", "r²SCAN+rVV10 elastic constants in VASP, 6 runs (100 to 103 atoms): 937 to 2,119 s each on 16 vCPUs (AMD EPYC, Intel Xeon).", "HSE06 levels in VASP, 4 runs (100 to 103 atoms): 231 to 431 s each on 16 vCPUs (AMD EPYC, Intel Xeon).", "r²SCAN optical spectrum in VASP, 4 runs (100 to 103 atoms): 544 to 1,282 s each on 16 vCPUs (AMD EPYC, Intel Xeon).", "melt and quench on the learned potential PET-MAD-S 1.6 (with VASP's single points, to correct its pressure) (103 atoms): 4,608 s on 4 vCPUs (Intel Xeon)."]}